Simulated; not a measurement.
{"formula": "BaLaAu2", "space_group": "P2_1/m", "property": "optical response and colour of a metal", "method": {"name": "r²SCAN", "program": "dft", "known_error": "In our tests on 21 metals, its reflectance near 633 nm missed the measured one by 4 percentage points in the median, but by 19 to 28 in copper, TiN and AuAl₂, and in an earlier test by 38 in VN."}, "notes": ["The spectrum is that of independent particles, without local fields or spin–orbit coupling. The free electrons' damping isn't calculated, but taken as 0.1 eV. The transitions between bands are smeared by 0.1 eV, and their lifetimes, which would smooth peaks and dips, are left out.", "A reflectance is a flat surface's at normal incidence, and the colour is that of its mirror reflection in daylight. They and ε are means over polarisations. The film is free-standing and has that mean ε, and the sunlight is AM1.5G. The sphere is far smaller than the wavelength, and a value for a range is a mean over photon energy. The dip is the lowest clear local minimum from 390 to 750 nm, and its place is only rough.", "r²SCAN puts the filled d bands of Au too high, so any transitions from them begin too low, in a true metal by some tenths of an eV. r²SCAN misplaces the f levels of La, so the transitions from or to them are unreliable.", "The lowest plasmon is taken as the first energy at which ε₁ rises through zero with an ε₂ under 2, or under 5 if that zero is sharp. The strongest peak of energy loss can lie far higher. Over 8 eV ε₁ often grazes zero, so the plasmon can be many eV wide, and another zero could have counted. Its energy hasn't been tested against measurement."], "values": {"unscreened_plasma_energy_of_free_electrons_eV": 2.89, "least_unscreened_plasma_energy_over_polarisations_eV": 2.64, "polarisation_of_plasmon_and_onset": "in the direction in which the crystal conducts best", "lowest_plasmon_eV": 10.43, "interband_onset_eV": null, "reflectance_percent": {"450 nm": 32, "550 nm": 52, "633 nm": 57, "650 nm": 58}, "permittivity_at_633_nm": {"ε1": -5.6, "ε2": 11}, "dip_in_reflectance": {"wavelength_nm": 420, "reflectance_percent": 29}, "interband_ε2": {"0.5 eV": 49, "0.75 eV": 38, "1 eV": 36, "1.25 eV": 27, "1.5 eV": 18, "2 eV": 10, "3 eV": 6.4, "5 eV": 6.7}, "plasmonic_quality_−ε1/ε2_at_633_nm": 0.51, "colour_CIELAB": {"L*": 77, "a*": -2, "b*": 21, "C*": 21}, "sunlight_absorbed_by_an_opaque_piece_percent": 43, "daylight_through_a_10_nm_film_percent": 45, "width_of_hyperbolic_range_eV": 0.0, "absorption_of_a_small_sphere_in_water_um2_per_um3": {"400 to 700 nm": 31, "700 to 1350 nm": 6.5}, "mean_interband_ε2_from_800_to_2500_nm": 32}, "structure": {"cell": {"a": 6.154, "b": 4.973, "c": 7.911, "beta": 96}, "sites": [["Ba", "2e", 0.1434, 0.25, 0.192], ["La", "2e", 0.3557, 0.25, 0.6807], ["Au", "2e", 0.6254, 0.25, 0.0519], ["Au", "2e", 0.8304, 0.25, 0.5271]], "relaxed_in": "r²SCAN", "starting_structure": "a calculated one from the Open Quantum Materials Database"}, "ground_state": {"method": "r²SCAN", "program": "dft", "energy_above_hull_meV_per_atom": 43, "magnetic_order": "none"}, "notes_on_the_results": {"notes": ["The free electrons' plasma energy is 2.89 eV (3.2 along b, 2.7 nearly perpendicular to the ab plane and 2.6 at 6° from a). The plasmon is given for light polarised in the direction in which the crystal conducts best. That polarisation's ε₁ first rises through zero at 2.53 eV, but with an ε₂ of 5.4 that is too damped to count as a plasmon. The lowest zero that is sharp, or has little loss, is the plasmon at 10.43 eV.", "Up to 8 eV, the mean ε₂ of the transitions between bands has local peaks of 7.2 at 3.3 eV and 7.2 at 4.6 eV. For light polarised in the direction in which the crystal conducts best, the ε₂ of the transitions between bands is already over 1 at 0.3 eV, the lowest energy that is looked at, so no onset is given. A clear window, in which it stays under 1 just above the plasmon, is looked for only where the plasmon lies under 5 eV.", "Between 0.5 and 5 eV, a small sphere of it in water absorbs with its most prominent peak at 3.84 eV, where its cross-section for each volume is 51 μm² per μm³ and ε is −1.8 + 4.8i for the polarisation that absorbs most. The sphere's plasmon needs ε₁ near −3.5 and a small ε₂.", "From 4.76 eV to 5.78 eV, ε₁ is negative for one polarisation and positive for another, and that is the widest of several such stretches. But to count as hyperbolic it has to be larger in size than ε₂ in both, and no such range is 0.05 eV wide. Within that stretch it comes nearest at 5.20 eV, where ε is −0.65 + 6.4i along b and 0.85 + 6.3i at 9° from a.", "The remaining notes are on the crystal's structure and ground state.", "Another structure of this formula, one from OQMD in space group Pmn2_1, lies 20 meV per atom below the crystal."]}, "run_times": {"this_property": ["r²SCAN single point with independent-particle optics (8 atoms, 240 k-points, 120-point k-mesh for the optics, 160 bands, k·p interpolation between the k-points): 3.0 min on 4 vCPUs (Intel Xeon)."]}}